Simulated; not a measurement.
{"formula": "CaSe", "space_group": "Fm-3m", "property": "the optical frequencies, with the atoms that move in each", "method": {"name": "lattice dynamics at Γ, starting from the crystal as relaxed in vdW-DF2", "program": "VASP 6.6.1", "run_in": "vdW-DF2", "as_run": ["VASP calculated the vibrations at Γ from displacements in vdW-DF2, for the relaxed crystal."], "in_general": "The harmonic frequencies at the zone centre of the primitive cell are calculated in the ground state's own method and magnetic order, for a metal or an insulator. They leave out the longitudinal shift, anharmonicity and the rest of the zone, so they can't show that a crystal is stable. Against 15 or more crystals' measurements, r²SCAN's and HSE06's highest frequency was typically 2 or 3% off, more if soft. Our DFT code gives the force constants, or VASP the forces on displaced atoms, from which our own scripts take them. The scripts impose the crystal's symmetry and the acoustic sum rule, and find the modes."}, "notes": ["VASP calculated the vibrations at Γ from displacements in vdW-DF2, for the relaxed crystal."], "values": {"lowest_optical_vibration_at_Γ_in_cm⁻¹": 162, "highest_vibration_at_Γ_without_the_longitudinal_shift_in_cm⁻¹": 162}, "structure": {"cell": {"a": 6.049}, "sites": [["Ca", "4a", 0, 0, 0], ["Se", "4b", 0.5, 0.5, 0.5]], "relaxed_in": "vdW-DF2", "starting_structure": "a measured one from the Crystallography Open Database"}, "notes_on_the_results": {"notes": ["Optical vibrations at Γ in cm⁻¹: 162 (×3). Its kinetic energy is 66% Ca and 34% Se. In a polar crystal these are the transverse frequencies.", "Each element's frequency in cm⁻¹, if one of its atoms moved in every primitive cell, all in step, with the other atoms held, as a root mean square over sites and directions: Ca 132 and Se 94. The root mean square of all the frequencies at Γ, with the three acoustic ones as zero, is 114 cm⁻¹."]}, "run_times": {"this_calculation": ["VASP, vdW-DF2 forces in one displaced cell for Γ phonons, 2 runs (2 atoms, 6×6×6 k-mesh): 20 to 79 s each on 16 vCPUs (AMD EPYC)."]}}